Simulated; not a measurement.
{"formula": "LiPdPaS3", "space_group": "Cmcm", "property": "one free layer's structure and bands, and the energy to peel it off the crystal", "method": {"name": "r²SCAN+rVV10, with HSE06 for the gap that is marked so", "program": "our DFT code", "known_error": "In our tests its exfoliation energies lay within the wide scatter of measurements for three crystals and 35% under the one measurement for a fourth, the gaps of 11 monolayers were on average a fifth narrower than tunnelling spectra give on a substrate (which itself narrows them), and the ionisation energies of three dichalcogenides were within 0.15 eV of the usual values on a substrate, so that with the narrow gaps their affinities came out 0.4 to 0.6 eV too large, while wide-gap BN's ionisation energy was 1.5 eV too small. Those tests were all without HSE06."}, "notes": ["Energies are for each Å² that the layer has in the crystal.", "X lies along the layer's a, and Y along its b.", "The layer's other figures leave out spin–orbit coupling.", "The layer was relaxed with about 14 Å of vacuum between its images, keeping its symmetry, and wasn't tested for distortions or unstable vibrations. Its cell is converged to about 0.3% by its stress, with any steps made between relaxations in fixed cells.", "The space group and the ground state are the bulk crystal's, as are the sizes of the errors in the later notes, though their warnings about the method hold for the layer too.", "The remaining notes are on the crystal's structure and ground state.", "Few compounds of Pa have been made, so a missing competing phase is likelier than usual.", "With spin–orbit coupling a gap in r²SCAN+rVV10 is usually too narrow, so it needn't be nearer the real one than the gap without."], "caution": "Some of these results are doubtful; see the notes after them.", "values": {"exfoliation_energy_meV_per_Å2": null, "exfoliation_energy_without_relaxing_the_layer_meV_per_Å2": 60.9, "layer_band_gap_eV": null, "layer_spacing_in_the_crystal_Å": 6.09, "shortest_contact_between_layers_Å": 3.12}, "structure": {"free_layer": {"layer_group_in_its_standard_setting": "pmma", "cell": {"a": 4.01, "b": 10.215, "gamma": 90.0}, "columns": ["element", "x", "y", "height_Å"], "atoms": [["Li", 0.0, 0.75, -2.017], ["Li", 0.0, 0.25, 2.017], ["Pd", 0.0, 0.25, -0.737], ["Pd", 0.0, 0.75, 0.737], ["Pa", 0.5, 0.0, 0.0], ["Pa", 0.5, 0.5, 0.0], ["S", 0.0, 0.0337, -1.745], ["S", 0.0, 0.4662, -1.745], ["S", 0.5, 0.75, -0.754], ["S", 0.5, 0.25, 0.754], ["S", 0.0, 0.5337, 1.745], ["S", 0.0, 0.9663, 1.745]], "relaxed_in": "r²SCAN+rVV10"}, "bulk_crystal": {"cell": {"a": 3.919, "b": 12.175, "c": 10.129}, "sites": [["Li", "4c", 0, 0.2599, 0.25], ["Pd", "4c", 0, 0.5308, 0.25], ["Pa", "4a", 0, 0, 0], ["S", "4c", 0, 0.9082, 0.25], ["S", "8f", 0, 0.3581, 0.5568]], "relaxed_in": "r²SCAN+rVV10", "starting_structure": "a calculated one from the Alexandria database"}}, "ground_state": {"method": "r²SCAN+rVV10", "program": "our DFT code", "energy_above_hull_meV_per_atom": 50, "magnetic_order": "none"}, "repeats": [{"of": "the peeling of one layer", "report": ["Where the record gives no value, any figure that this repeat has for it isn't a value either.", "VASP repeated the free layer in r²SCAN+rVV10, with its atoms where our DFT code left them, and our DFT code's figures are in brackets: the exfoliation energy is 34.3 meV/Å² (33.7).", "The two codes' agreement wouldn't mend a figure that has failed a check."]}], "notes_on_the_results": {"notes": ["As the free layer relaxes it breaks or forms bonds (Li–Pd goes from 3.30 to 2.75 Å), so it's no longer the crystal's layer. So the relaxed layer's figures are unreliable, and none is given as a value. Its structure is given as its runs left it.", "The layer changes its shape when it's freed, with atoms moving by up to 0.9 Å.", "The crystal's layers may have a better stacking, from which peeling would take more, but the search for it didn't settle.", "Where the edges lie is less sure than the gap, since other valleys may come close.", "In HSE06, by our DFT code, at the same positions and without spin–orbit coupling, the layer's gap is 1.81 eV, direct or nearly so. The crystal's gap in HSE06 is 1.59 eV.", "In our DFT code's r²SCAN+rVV10, the layer's gap is 0.89 eV with spin–orbit coupling and 1.11 eV without.", "The shortest contact between the crystal's layers is Li–S, which may be partly a chemical bond, unlike those in the van der Waals crystals of our tests.", "The longer bonds between the layers would make the crystal count as three-dimensional if all were about 0.1 Å shorter, so calling it layered says little about how firmly the layers hold.", "The remaining notes are on the crystal's structure and ground state.", "At its size, the gap in r²SCAN+rVV10 is typically 20 to 40% too narrow, by our tests, and can be under half the real one."]}, "run_times": {"this_property": ["Our DFT code, r²SCAN+rVV10 single point, 14 runs (12 atoms): from 12 s to 36 s (both of those: 144 k-points) on 4 vCPUs, summing to 3.9 min.", "Our DFT code, r²SCAN+rVV10 single point, 26 runs (12 atoms, 144 k-points): 5 to 19 s each on 16 vCPUs, summing to 4.6 min.", "Our DFT code, r²SCAN+rVV10 relaxation in a fixed cell, 5 runs (12 atoms, 24 k-points, cell with vacuum): from 7 s (4 steps) to 20 s (6 steps) on 16 vCPUs, summing to 68 s.", "Our DFT code, r²SCAN+rVV10 single point with band energies, 6 runs (12 atoms, cell with vacuum): from 7 s (12 k-points, bands at 32 k-points) to 23 s (18 k-points, bands at 44 k-points) on 16 vCPUs, summing to 73 s.", "Our DFT code, HSE06 single point with band energies (12 atoms, 10 k-points, bands at 3 k-points, cell with vacuum): 82 s on 32 vCPUs (AMD EPYC).", "Our DFT code, HSE06 single point with band energies (12 atoms, 96 k-points, bands at 2 k-points): 2.2 min on 16 vCPUs (Intel Xeon).", "Our DFT code, r²SCAN+rVV10+SOC single point with band energies, 2 runs (12 atoms, 8 k-points, cell with vacuum): 19 s (bands at 12 k-points) and 23 s (with a search for the band edges over many further k-points) on 16 vCPUs.", "Together these used 3.6 vCPU-hours."]}}